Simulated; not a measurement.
{"formula": "Ni3PtSi4", "space_group": "P2_1/m", "property": "plasma frequency and Fermi velocity", "method": {"name": "r²SCAN", "program": "The DFT code and BoltzTraP2 26.3.1", "known_error": "In our tests on 28 metals, its plasma frequencies missed the measured ones by 13% in the median and were mostly too high, most of all in the magnets Fe and FeSn, at 1.7 and 2.6 times the measured."}, "notes": ["BoltzTraP2 interpolated the bands from 2044 irreducible k-points. The sums over the Fermi surface are at 300 K, without spin–orbit coupling. The plasma frequency is Drude's, unscreened. All electrons are taken to have one mean free path λ, which isn't calculated. Correlations that make electrons heavier are left out."], "values": {"plasma_frequency_eV": 4.56, "rms_fermi_velocity_1e5_m_per_s": 6.16, "resistivity_times_mean_free_path_1e-16_ohm_m2": 15.3, "lowest_plasma_frequency_eV": 3.65, "highest_plasma_frequency_eV": 5.05, "resistivity_times_mean_free_path_along_best_axis_1e-16_ohm_m2": 12.0, "resistivity_times_mean_free_path_along_worst_axis_1e-16_ohm_m2": 22.8}, "structure": {"cell": {"a": 5.217, "b": 3.423, "c": 11.401, "beta": 90.28}, "sites": [["Ni", "2e", 0.0028, 0.25, 0.3506], ["Ni", "2e", 0.5063, 0.25, 0.9011], ["Ni", "2e", 0.5065, 0.25, 0.4096], ["Pt", "2e", 0.0048, 0.25, 0.8423], ["Si", "2e", 0.1781, 0.25, 0.5401], ["Si", "2e", 0.2009, 0.25, 0.0415], ["Si", "2e", 0.6632, 0.25, 0.219], ["Si", "2e", 0.676, 0.25, 0.6957]], "relaxed_in": "r²SCAN", "starting_structure": "an ordered model of a disordered alloy, made by putting other elements into a structure from the Materials Project or the Crystallography Open Database and relaxing it with the learned potential PET-OMat"}, "ground_state": {"method": "r²SCAN", "program": "dft", "energy_above_hull_meV_per_atom": 6, "magnetic_order": "none"}, "notes_on_the_results": {"notes": ["The plasma frequency is 5.05 eV at 2° from a, 4.86 along b and 3.65 at 2° from the normal to the ab plane, with a root mean square of 4.56.", "The resistivity times λ is 12.0 × 10⁻¹⁶ Ω m² along a, 14.4 along b and 22.8 along c, with a harmonic mean of 15.3."]}, "run_times": {"this_property": ["r²SCAN single point with band energies, 9 runs (16 atoms, 216 k-points): from 10 s (bands at 104 k-points) to 31 s (bands at 682 k-points) on 16 vCPUs, summing to 3.3 min.", "BoltzTraP2, band interpolation and Boltzmann transport, 4 runs (16 atoms, 8 bands): from 6 s (104 irreducible k-points) to 30 s (2,044 irreducible k-points) on 4 vCPUs (AMD EPYC), summing to 54 s.", "Together these used 57 vCPU-minutes."]}}